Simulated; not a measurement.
{"kind": "a ferroelectric domain wall's energy and its barrier to moving", "material": "ZrO₂", "phase": "the polar orthorhombic phase (Pca2₁), with its long axis a, its polar and spacer layers of oxygen stacked along b, and its polar axis c. Its non-polar parent is taken as the cubic fluorite", "condition": "a bulk crystal strained across its polar axis, by +1% in both directions, with c relaxed, as in a film", "wall": "180° wall on (100), with the tetragonal pattern kept and the polar layers in register", "domains": "B is A under the operation (−a,b,−c) about a cation's site of the cubic fluorite. The tetragonal pattern is the oxygen columns' alternating shift along a.", "route": "As the wall moves, each oxygen stays within its own tetrahedron of cations.", "method": "Plane-wave PAW DFT at 0 K, with no applied field and no zero-point energy, in our DFT code, whose builds are named with the runs below. The main method is r²SCAN+rVV10, on whose forces the structures were relaxed. The periodic cell has 120 sites and two walls, and is 53 Å long. Its first two vectors are the single domain's, and its third was free, under that domain's own stress, so that the energies are enthalpies. The two domains were joined at a plane and relaxed, from 1 start. The learned potential PET-MAD then relaxed 15 shaken or shifted copies of one wall, and found no other low form that passed our tests. The step is a climbing elastic band of 11 images, on which one wall moves by 2.66 Å to its next like place, everywhere at once. PET-MAD relaxed 6 starting paths, and DFT 2 of them, with steps that the potential proposed. For those starts and steps, a rough term for long-range electric fields was added to the potential. All that was done again in r²SCAN and PBEsol, each from its own relaxed crystal. The values in LDA and HSE06 are single points on the main method's structures, stretched to each one's own lattice, which tend to agree better than separate relaxations would. Our DFT code's energies are on a 4×4×1 k-mesh through Γ, where the relaxations had it shifted, at a cutoff of 540 eV (510 in HSE06). Its search for lower electronic states was on for each of those points, which were closed shells, without spin. A real wall moves far more easily, by small nuclei and with the help of heat.", "numerical_checks": "In a few early wurtzites and PbTiO₃, VASP's wall energies and barriers on the same structures lay within 3% of these. In 19 walls a search three times as wide changed no energy by over 0.1%, and lowered no barrier by over 3.4 mJ/m² (7%). In short cells of 17 wurtzites and PbTiO₃ the RPA's wall energies lay 3 to 14% over r²SCAN's, and its barriers within 9%. In AgI, CuI and CuBr its energies were 25 to 290% higher, and its barriers up to 41%. In nine fluorites its energies lay within 3%, but for the Pbca wall's, which were about 10 mJ/m² (35 to 71%) lower, and its barriers were up to 54% higher. In longer cells GaN's values moved by under 1%, and the energy and barrier of PbTiO₃'s 90° wall by 1.5 and 11%.", "series": ["The 180° wall on (100), with the tetragonal pattern kept and the polar layers in register, moving so that each oxygen stays within its own tetrahedron of cations, in bulk ZrO₂ that is strained across its polar axis, changing the biaxial strain"], "lab_check": "No measured wall energy, barrier or binding energy was found for HfO₂ or ZrO₂, so these values are unchecked. Of the first twelve 180° walls calculated in Hf₀.₅Zr₀.₅O₂, the main method's lowest is the one that is locally Pbca, which is the one that has been imaged (PMC8814215). That is a weak test, since earlier calculations agree. A preprint's line scans find more La at two of HfO₂'s walls than in the domains (arXiv:2603.15041), and our mark, set beforehand, was that La paired with a vacancy binds by over 0.05 eV at more than half of the walls. It does so at four of the six that were calculated, one of them by only 0.07 eV, and the other two give no binding, since the vacancy hops. That too is weak, as it tests only a sign, and our rule for telling a hop was settled after those runs.", "wall_energy_mJ_per_m2": {"r²SCAN+rVV10": 192.7, "r²SCAN": 165.6, "PBEsol": 170.7, "LDA": 199.3, "HSE06": 145.3}, "barrier_to_one_step_mJ_per_m2": {"r²SCAN+rVV10": 70.9, "r²SCAN": 73.7, "PBEsol": 84.0, "LDA": 85.2, "HSE06": 80.0}, "agreement": "The methods agree on the sign of the wall's energy, and span 27% of the largest value. The methods agree on the sign of the barrier, and span 17% of the largest value.", "frame": "The wall lies in the xy plane, with the domain A above it and B below, and a step moves it upwards, so that B grows. From the non-polar parent, A's cations are shifted against its anions towards +x, and B's towards −x, and at a 90° wall both towards +z as well. A row is a line of atoms along x.", "in_r²SCAN+rVV10": {"single_domain": {"lattice_Å": {"a": 5.324, "b": 5.111, "c": 5.052}, "tensile_stress_GPa": {"a": 4.2, "b": 4.4, "c": 0.0}, "change_of_polarisation_as_the_wall_passes_by_Berry_phases_µC_per_cm2": 99.8}, "expansion_across_the_wall_pm": 3, "offset_of_A's_cation_lattice_from_B's_along_x_and_y_pm": [36, 32], "rows_across_the_wall": {"columns": "element, height above the wall (Å), shift along x (Å) from the middle of its four cations in the cubic parent", "rows": ["O -8.0 0.534", "O -8.0 0.008", "O -5.3 0.512", "O -5.3 0.006", "O -2.6 0.421", "O -2.6 0.008", "O 0.0 0.000", "O 0.0 0.000", "O 2.7 -0.421", "O 2.7 -0.008", "O 5.3 -0.513", "O 5.3 -0.006", "O 8.0 -0.535", "O 8.0 -0.008"]}, "bonds_and_charges": {"about": "An ion's neighbours are the counter-ions within 1.27 times the mean of its three shortest bonds.", "in_a_domain": {"O": {"least_and_most_Bader_charge": [-1.35, -1.34]}, "Zr": {"ions_by_number_of_neighbours": {"7": 4}, "shortest_mean_longest_bond_Å": [2.044, 2.17, 2.283], "least_and_most_Bader_charge": [2.69, 2.69]}}, "within_2.9_Å_of_the_wall": {"O": {"least_and_most_Bader_charge": [-1.36, -1.33]}, "Zr": {"ions_by_number_of_neighbours": {"7": 4}, "shortest_mean_longest_bond_Å": [2.039, 2.168, 2.345], "least_and_most_Bader_charge": [2.69, 2.69]}}, "the_same_at_the_top_of_the_step": {"Zr": {"ions_by_number_of_neighbours": {"6": 1, "7": 4, "8": 1}, "shortest_mean_longest_bond_Å": [2.032, 2.181, 2.436], "least_and_most_Bader_charge": [2.68, 2.7]}, "O": {"least_and_most_Bader_charge": [-1.35, -1.33]}}}, "step": {"wall's_area_in_the_cell_Å2": 25.8, "images'_energies_meV": [0, 3, 11, 31, 69, 102, 114, 106, 77, 40, 16, 4, 0], "share_of_the_step's_dipole_by_formal_charges": [0.0, 0.01, 0.01, 0.11, 0.23, 0.37, 0.52, 0.64, 0.77, 0.88, 0.95, 0.97, 1.0], "furthest_move": "O, by 0.71 Å"}}, "in_r²SCAN": {"lattice_Å": {"a": 5.339, "b": 5.122, "c": 5.068}, "tensile_stress_GPa": {"a": 3.9, "b": 4.3, "c": 0.0}, "change_of_polarisation_as_the_wall_passes_by_Berry_phases_µC_per_cm2": 94.6}, "in_PBEsol": {"lattice_Å": {"a": 5.309, "b": 5.101, "c": 5.039}, "tensile_stress_GPa": {"a": 4.1, "b": 4.3, "c": 0.0}, "change_of_polarisation_as_the_wall_passes_by_Berry_phases_µC_per_cm2": 101.5}, "band_edges": {"about": "On the k-mesh, with the potentials lined up in the middles of the domains.", "r²SCAN+rVV10": {"gap_of_a_single_domain_eV": 4.396, "gap_of_the_cell_with_walls_eV": 4.356, "shifts_of_its_valence_and_conduction_edges_eV": [0.0, -0.04]}, "HSE06": {"gap_of_a_single_domain_eV": 5.519, "gap_of_the_cell_with_walls_eV": 5.493, "shifts_of_its_valence_and_conduction_edges_eV": [0.0, -0.02]}}, "structure_in_r²SCAN+rVV10": {"about": "The atoms within 5.5 Å of the plane where the domains were joined, in Å.", "cell": [[5.052, 0.0, 0.0], [0.0, 5.111, 0.0], [0.0, 0.001, 53.31]], "atoms": ["O 1.083 3.843 -5.471", "O 3.610 3.836 -5.185", "O 1.583 1.440 -4.758", "Zr -0.181 2.461 -4.151", "Zr 2.334 -0.223 -3.848", "O 1.087 3.529 -2.817", "O 3.622 3.495 -2.503", "O 1.470 0.883 -2.147", "O 4.065 0.814 -3.239", "Zr -0.156 -0.254 -1.485", "Zr 2.337 2.469 -1.180", "O 1.254 3.942 -0.159", "O 3.797 3.725 0.160", "O 1.313 1.454 0.498", "O 3.737 1.101 -0.497", "Zr 0.154 2.810 1.487", "Zr 2.713 0.086 1.181", "O 1.429 4.171 2.505", "O 3.963 4.137 2.819", "O 0.985 1.741 3.240", "O 3.580 1.673 2.148", "Zr 0.180 0.094 4.152", "Zr 2.716 2.778 3.849", "O 1.440 3.829 5.186", "O 3.967 3.823 5.472", "O 3.467 1.114 4.759"]}, "run_times": ["r²SCAN+rVV10 relaxation of the unit cell in our DFT code, with starts or steps proposed by the learned potential PET-MAD, and its Berry phases, 2 runs (12 atoms): 42 to 116 s each on 8 vCPUs (AMD EPYC).", "r²SCAN+rVV10 relaxations and elastic bands of a clean wall in our DFT code, with starts or steps proposed by the learned potential PET-MAD and a rough term for long-range fields (120 atoms): 2,897 s on 16 vCPUs (AMD EPYC).", "r²SCAN+rVV10 elastic band in our DFT code, repeated with more images, with starts or steps proposed by the learned potential PET-MAD (120 atoms): 2,437 s on 16 vCPUs (Intel Xeon).", "r²SCAN+rVV10 single points in our DFT code, with a search for lower electronic states (120 atoms): 999 s on 16 vCPUs (Intel Xeon).", "LDA relaxation of the unit cell in our DFT code, with starts or steps proposed by the learned potential PET-MAD, and its Berry phases, 2 runs (12 atoms): 42 to 49 s each on 8 vCPUs (AMD EPYC).", "LDA single points in our DFT code, with a search for lower electronic states (120 atoms): 118 s on 16 vCPUs (AMD EPYC).", "HSE06 relaxation of the unit cell in our DFT code, with starts or steps proposed by the learned potential PET-MAD, 2 runs (12 atoms): 51 to 88 s each on 8 vCPUs (AMD EPYC).", "HSE06 single points in our DFT code, with a search for lower electronic states (120 atoms): 92 s on one H100.", "r²SCAN relaxation of the unit cell in our DFT code, with starts or steps proposed by the learned potential PET-MAD, and its Berry phases, 2 runs (12 atoms): 49 to 115 s each on 8 vCPUs (AMD EPYC).", "r²SCAN relaxations and elastic bands of a clean wall in our DFT code, with starts or steps proposed by the learned potential PET-MAD and a rough term for long-range fields (120 atoms): 1,384 s on 16 vCPUs (AMD EPYC).", "r²SCAN single points in our DFT code, with a search for lower electronic states (120 atoms): 388 s on 16 vCPUs (AMD EPYC).", "PBEsol relaxation of the unit cell in our DFT code, with starts or steps proposed by the learned potential PET-MAD, and its Berry phases, 2 runs (12 atoms): 51 to 111 s each on 8 vCPUs (AMD EPYC).", "PBEsol relaxations and elastic bands of a clean wall in our DFT code, with starts or steps proposed by the learned potential PET-MAD and a rough term for long-range fields (120 atoms): 1,661 s on 16 vCPUs (AMD EPYC).", "PBEsol single points in our DFT code, with a search for lower electronic states (120 atoms): 170 s on 16 vCPUs (AMD EPYC)."]}